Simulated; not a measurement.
{"formula": "Ni2AuIn2", "space_group": "P4/mbm", "property": "relaxed structure and formation energy", "method": {"name": "r²SCAN", "program": "dft", "known_error": "On alloys and other crystals with few anions or none in our tests, it missed measured formation enthalpies by 0.05 eV per atom and volumes by 1.5% on average. Its competing phases and elements may have used any of our builds. Put on one zero, their energies agreed within 0.13 meV per atom in nine of ten, but about one magnetic run in fifty ended in another state."}, "notes": ["A learned potential took the relaxation's first steps, and DFT finished it. No distortion of lower symmetry was looked for, except any that an order of spins or orbitals brings, so the crystal may be unstable against one.", "The values with spin–orbit coupling rest on a further run, with no atom moved. All the others leave it out.", "The hull is built from a list of measured and predicted phases of these elements, in the same method. Most of those were relaxed by a learned potential and then loosely by DFT, which in a few left the potential's cell as it was.", "In our tests the cohesive energies of 22 transition metals missed by 0.4 eV per atom on average, and a compound carries its elements' errors in proportion.", "The states at the Fermi level are averaged over about 0.1 eV.", "The formation energy is relative to ferromagnetic fcc Ni, fcc Au and tetragonal In.", "Our list of phases has no other structure of this formula, so none was compared."], "values": {"formation_energy_eV_per_atom": -0.128, "energy_above_hull_meV_per_atom": 73, "cohesive_energy_eV_per_atom": 3.63, "band_gap_eV": 0.0, "states_at_fermi_level_per_eV_per_atom": 0.51, "unenhanced_sommerfeld_coefficient_mJ_per_K2_per_mol_of_atoms": 1.21, "density_g_per_cm3": 11.28, "volume_Å3_per_atom": 16.02, "magnetic_order": "none", "formation_energy_with_spin_orbit_eV_per_atom": -0.13, "band_gap_with_spin_orbit_eV": 0.0, "states_at_fermi_level_with_spin_orbit_per_eV_per_atom": 0.52, "dimensions_of_bonding": 3, "is_polar": false, "nearest_neighbours_Å": {"Ni–Ni": 2.54, "Ni–In": 2.6, "Ni–Au": 2.7}, "neighbours": {"Ni": "1 Ni at 2.54 Å, 6 In (2 at 2.60 and 4 at 2.66 Å) and 2 Au at 2.70 Å", "Au": "4 Ni at 2.70 Å, 8 In at 3.07 Å and 2 Au at 3.37 Å", "In": "6 Ni (2 at 2.60 and 4 at 2.66 Å) and 4 Au at 3.07 Å"}, "shortest_distances_of_other_pairs_Å": {"In–In": 3.25}, "lowest_mixture_of_other_formulas": [{"formula": "AuIn", "space_group": "Cmcm", "share_of_atoms": 0.4, "formation_energy_eV_per_atom": -0.28, "structure_is_from": "our own calculations"}, {"formula": "NiIn", "space_group": "P6/mmm", "share_of_atoms": 0.4, "formation_energy_eV_per_atom": -0.222, "structure_is_from": "the Materials Project"}, {"formula": "Ni", "share_of_atoms": 0.2}], "energy_above_that_mixture_meV_per_atom": 73}, "structure": {"cell": {"a": 6.891, "c": 3.375}, "sites": [["Ni", "4g", 0.1305, 0.6305, 0], ["Au", "2a", 0, 0, 0], ["In", "4h", 0.3334, 0.8334, 0.5]], "relaxed_in": "r²SCAN", "before_relaxation": {"source": "a calculated one from the Alexandria database", "space_group": "P4/mbm", "cell": {"a": 6.937, "c": 3.467}, "sites": [["Ni", "4g", 0.1304, 0.6304, 0], ["Au", "2a", 0, 0, 0], ["In", "4h", 0.333, 0.833, 0.5]]}}, "notes_on_the_results": {"notes": ["No lower state came from starting with parallel spins."]}, "run_times": {"relaxation_and_ground_state": ["The learned potential PET-OMat, first guess at the structure, which DFT may not use (10 atoms): 8 s on 4 vCPUs (AMD EPYC).", "r²SCAN single point, 5 runs (10 atoms): from 8 s (72 k-points, spin-polarised) to 15 s (500 k-points) on 4 vCPUs (AMD EPYC), summing to 56 s.", "r²SCAN relaxation (10 atoms, 224 k-points, 6 steps): 18 s on 4 vCPUs (AMD EPYC).", "r²SCAN single point with band energies (10 atoms, 256 k-points, bands at 158 k-points): 10 s on 16 vCPUs (AMD EPYC).", "r²SCAN single point with density of states (10 atoms, 108 k-points, 864-point k-mesh for the density of states): 16 s on 4 vCPUs (AMD EPYC).", "r²SCAN+SOC single point with density of states (10 atoms, 108 k-points, 864-point k-mesh for the density of states): 24 s on 16 vCPUs (AMD EPYC).", "Together these used 16 vCPU-minutes."]}}